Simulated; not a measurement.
{"formula": "Y5ScMg6", "space_group": "Cmmm", "property": "orbital make-up of the electronic states", "method": {"name": "r²SCAN, with Löwdin's projections of the states", "program": "our DFT code", "known_error": "In our tests on 61 crystals, our DFT code and VASP agreed within 0.05 eV on a centre and 1 point on a share nine times in ten, but another choice of orbitals often changes a share by 10 to 60% of itself, and typically moves a centre by 0.1 eV, or by 0.3 for an early metal's d and 0.7 for a metal's p."}, "notes": ["Our DFT code projects the states on free atoms' orbitals, made orthogonal by Löwdin's method, and our own script averages over energy, so counts and shares are approximate."], "caution": "The crystal's structure or ground state is in some doubt; see the notes after the results.", "values": {"filled_shells": null, "shares_at_the_fermi_level_percent": null}, "structure": {"cell": {"a": 5.338, "b": 16.031, "c": 7.577}, "sites": [["Y", "2a", 0, 0, 0], ["Y", "4i", 0, 0.3303, 0], ["Y", "4j", 0, 0.3343, 0.5], ["Sc", "2d", 0, 0, 0.5], ["Mg", "4l", 0, 0.5, 0.2574], ["Mg", "8n", 0, 0.1629, 0.2568]], "relaxed_in": "r²SCAN", "starting_structure": "a calculated one from the Alexandria database"}, "ground_state": {"method": "r²SCAN", "program": "our DFT code", "energy_above_hull_meV_per_atom": 7, "magnetic_order": "ferromagnetic", "kind_of_order_is_decided_in_this_method": false}, "notes_on_the_results": {"notes": ["A run for this analysis departs from the ground state's: a moment differs by 0.30 μB. So one of the two isn't converged, or they are in different states. For that reason its figures, which follow, don't count as the crystal's values. Filled states per atom, of the shells that this analysis covers, with their centre, and in brackets their mean energies around the 10% and the 90% mark: Y 4d, 2.5 electrons at −1.06 eV (−2.71 to −0.14); Sc 3d, 1.9 electrons at −0.83 eV (−2.44 to −0.10). Energies are from the Fermi level, and states are counted down to −17 eV. A shell may have gaps between its marks, and a little weight in a distant band can pull either one far out. The d shells of Y and Sc are wide enough to take in part of their neighbours' states, so their counts can be too high.", "A run for this analysis departs from the ground state's: a moment differs by 0.30 μB. So one of the two isn't converged, or they are in different states. For that reason its figures, which follow, don't count as the crystal's values. States at the Fermi level, per eV and per atom of each element: Y 4d 1.542 and Sc 3d 1.740. So the states there are 61% Y 4d, 14% Sc 3d and 25% in other orbitals. The d shells of Y and Sc are wide enough to take in part of their neighbours' states, so their shares can be too high. All the states, of both spins, per eV and atom: 1.048 at the Fermi level. Below it they average 1.224 over 0.3 eV and 0.844 over 1.5 eV, and above it 0.841 and 0.804. Within 1.5 eV of the Fermi level, and averaged over about 0.1 eV, that density is highest (1.29) at −0.15 eV, and stays above half of that from −1.18 to +0.53 eV. It is lowest (0.40) at the lower end of that range.", "The remaining notes are on the crystal's structure and ground state.", "The magnetic order is undecided, since the lowest states are too close to rank with confidence. DFT often gives a metal weak moments that the real one lacks, so this one's may not be real."]}, "run_times": {"this_property": ["Our DFT code, r²SCAN single point with density of states, 2 runs (12 atoms, 1,521-point k-mesh for the density of states, spin-polarised): 4.0 min (847 k-points) and 7.5 min (245 k-points) on 16 vCPUs (AMD EPYC)."]}}